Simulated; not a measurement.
{"formula": "RuS2", "space_group": "Pa-3", "property": "relaxed structure and ground state", "method": {"name": "PBEsol", "program": "dft", "in_general": "The crystal is relaxed with density functional theory in a plane-wave PAW code, using PBEsol, a GGA functional, with spin. DFT starts from a learned potential's guess (PET-MAD or PET-OMat) where that lies near the starting structure, and from the starting structure too where the guess goes far. A few collinear magnetic orders are tried wherever a moment survives, and the relaxation keeps the starting symmetry unless such an order lowers it. All this is at 0 K, for perfectly ordered crystals, without zero-point energy, spin–orbit coupling, a Hubbard U or long-range dispersion forces."}, "structure": {"cell": {"a": 5.58}, "sites": [["Ru", "4a", 0, 0, 0], ["S", "8c", 0.3864, 0.3864, 0.3864]], "relaxed_in": "PBEsol", "starting_structure": "a measured one from the Crystallography Open Database", "before_relaxation": {"space_group": "Pa-3", "cell": {"a": 5.611}, "sites": [["Ru", "4a", 0, 0, 0], ["S", "8c", 0.3883, 0.3883, 0.3883]]}}, "values": {"volume_Å3_per_atom": 14.48, "density_g_per_cm3": 6.31, "formation_energy_eV_per_atom": -0.707, "band_gap_eV": 0.49, "least_direct_gap_eV": 0.76, "magnetic_order": "none"}, "measured": ["Measured at an unlisted temperature: a = 5.611 Å (Lutz et al., Acta Crystallographica C, 1990; COD 9016356). The relaxed volume is 1.6% smaller. In the measured cell, the relaxed fractional coordinates put every atom within 0.02 Å of its measured place."], "notes_on_the_results": {"notes": ["Relaxed RuS₂: space group Pa-3, 12 atoms in the primitive cell, 14.48 Å³ per atom, 6.31 g/cm³", "Neighbours: Ru has 6 S at 2.34 Å [RuS₆ octahedron, angles 86 to 94°]. S has 1 S at 2.20 Å and 3 Ru at 2.34 Å. The shortest Ru–Ru distance is 3.95 Å.", "Formation energy: −0.707 eV per atom, from hcp Ru (space group P6_3/mmc) and orthorhombic S₈ (space group Fddd).", "Magnetism: no moments survive from a start with parallel spins.", "Band gap (PBEsol): 0.49 eV, indirect, from a point near k = (0.45, 0, 0) to Γ. The least direct gap is 0.76 eV, at Γ. Here k is in the reciprocal axes of the conventional cell."]}, "run_times": {"this_calculation": ["PBEsol single point, 3 runs (12 atoms): from 2 s (256 k-points) to 9 s (54 k-points, spin-polarised) on 4 vCPUs, summing to 13 s.", "PBEsol relaxation (12 atoms, 5×5×5 k-mesh, 5 steps): 6 s on 4 vCPUs (AMD EPYC).", "PBEsol single point with band energies, 3 runs (12 atoms, 128 k-points): from 2 s (bands at 13 k-points) to 10 s (bands at 59 k-points) on 4 vCPUs, summing to 14 s.", "Together these used 2.2 vCPU-minutes."]}}